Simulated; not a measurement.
{"formula": "Sr6Co(CN2)2N3", "space_group": "P2_12_12", "property": "effective masses", "method": {"name": "r²SCAN without spin–orbit coupling or phonons, as the bare bands' conductivity masses, averaged over each edge's carriers at 300 K", "program": "The DFT code and BoltzTraP2 26.3.1", "known_error": "We have no test on magnets or on bands as narrow as its holes', whose masses depend strongly on the functional, and whose real carriers often hop as small polarons."}, "notes": ["A carrier's mass is the harmonic mean over directions.", "The distance to the next band is the least at one k-point, among the states within 0.1 eV of the edge.", "The moments are held in their order, which a real crystal may have lost at 300 K. Another order, even of nearly the same energy, can halve or double a heavy mass.", "Values are capped at 50 mₑ. A heavier mass is only rough, and the interpolation's noise can make it far too light.", "The remaining notes are on the crystal's structure and ground state.", "r²SCAN can choose the wrong magnetic order, or give one to a crystal that really has none."], "caution": "Some of these results are doubtful; see the notes after them.", "structure": {"cell": {"a": 9.853, "b": 14.619, "c": 3.856}, "sites": [["Sr", "4c", 0.0723, 0.3897, 0.4384], ["Sr", "4c", 0.0936, 0.8377, 0.9936], ["Sr", "4c", 0.2453, 0.559, 0.9385], ["Co", "2a", 0, 0, 0.5223], ["C", "4c", 0.2294, 0.2213, 0.6864], ["N", "2b", 0, 0.5, 0.9333], ["N", "4c", 0.136, 0.2498, 0.8688], ["N", "4c", 0.1659, 0.947, 0.5259], ["N", "4c", 0.1687, 0.694, 0.4675]], "relaxed_in": "r²SCAN", "starting_structure": "a calculated one from the Materials Project"}, "values": {"electron_mass_mₑ": 1.1, "electron_masses_by_direction_mₑ": {"along a": 0.89, "along b": 1.2, "along c": 1.3}, "electron_density_of_states_mass_mₑ": 1.1, "effective_density_of_conduction_states_at_300_K_per_cm3": 2.9e+19, "distance_to_the_next_conduction_band_of_its_spin_eV": 0.04, "hole_mass_mₑ": 3.7, "hole_masses_by_direction_mₑ": {"along c": 1.2, "along b": "over 50", "along a": "over 50"}, "hole_density_of_states_mass_mₑ": 6.5, "effective_density_of_valence_states_at_300_K_per_cm3": 4.1e+20, "distance_to_the_next_valence_band_of_its_spin_eV": 0.0}, "ground_state": {"method": "r²SCAN", "program": "dft", "energy_above_hull_meV_per_atom": 0, "magnetic_order": "antiferromagnetic"}, "notes_on_the_results": {"notes": ["Holes: 1.25 mₑ along c, 83 along b and 170 along a, with a harmonic mean of 3.65. Their density-of-states mass, with all bands and valleys, is 6.46 mₑ. At the edge's own wavevector, the next band of its spin lies 0.03 eV lower. Among the states within 0.1 eV of the edge, that vertical distance falls to zero.", "The gap of these bands, 1.02 eV, is well under HSE06's, 2.33, but HSE06 can overstate the gaps of such compounds, so either may be the nearer.", "The magnetic cell is twice as large as the crystal's primitive cell. That folds the bands, so the next band can be the same one, brought from another wavevector.", "The remaining notes are on the crystal's structure and ground state.", "Without a U, the gap in r²SCAN of a compound with moments on an open d shell can be several times too narrow."]}, "run_times": {"this_property": ["r²SCAN single point with band energies, 8 runs (64 atoms, 36 k-points, spin-polarised): from 2.0 min (bands at 16 k-points) to 10 min (bands at 160 k-points) on 16 vCPUs (AMD EPYC), summing to 55 min.", "BoltzTraP2, band interpolation and Boltzmann transport (64 atoms, 18 bands, 315 irreducible k-points): 5 s on 4 vCPUs (AMD EPYC).", "Together these used 15 vCPU-hours."]}}